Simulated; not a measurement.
{"formula": "Cs3SbO3", "space_group": "P2_13", "property": "lattice thermal conductivity", "of": {"temperature_K": 300}, "method": {"name": "the phonons' Boltzmann equation with three-phonon, four-phonon and isotope scattering, and wave-like tunnelling between branches, on forces from r²SCAN+rVV10", "program": "The DFT code, phono3py 4.13 and FourPhonon 1.3, with our own scripts for the force constants", "known_error": "In our test of r²SCAN near 300 K on 7 crystals with such strongly damped phonons, it was typically a factor of 1.4 from the measured value, and mostly too low."}, "notes": ["The conductivity is a mean over directions, for the perfect lattice as it is at 0 K, whether or not that survives to this temperature.", "The force constants were fitted to the forces in 50 randomly displaced supercells, with Born charges found by perturbation theory with r²SCAN.", "The strongest bonds set the cubic forces' share, which says little of a loosely held atom.", "The carriers' medians are weighted by the heat that each mode carries, and that of the free path needn't be the product of the other two. These medians follow whichever modes still carry the heat, so more scattering can raise them.", "Branches are counted from the lowest at each wavevector.", "The phonons' mesh has 125 wavevectors, and a listed mode's share of the heat is that of all its equivalent wavevectors together. The modes nearest Γ also stand for the longer waves that the mesh misses, so their shares, and those of the lowest frequencies, depend on the mesh. The four-phonon rates are sampled at random, so the lifetime and share of a mode that is scattered mostly that way can be far off.", "Tunnelling between branches is in the conductivity, and is left out of the shares of the heat and of the medians.", "An element's sites are numbered in the order in which the structure lists them.", "Wavevectors q are in the reciprocal axes of the conventional cell.", "The values leave out spin–orbit coupling.", "The remaining notes are on the crystal's structure and ground state.", "The gap in r²SCAN+rVV10 is typically 20 to 30% too narrow, by our tests."], "caution": "Some of these results are doubtful; see the notes after them.", "values": {"conductivity_W_per_m_K": 0.7, "isotopically_pure_conductivity_W_per_m_K": 0.7, "conductivity_in_100_nm_grains_W_per_m_K": 0.59, "frequency_below_which_heat_is_carried_in_100_nm_grains_cm-1": {"50%": 23, "90%": 62}, "percent_of_heat_by_the_lowest_three_branches_in_100_nm_grains": 77, "lattice_thermal_diffusivity_mm2_per_s": 0.51, "isochoric_heat_capacity_MJ_per_m3_K": 1.39, "heat_carriers": {"median_free_path_nm": 18, "median_speed_km_per_s": 1.4, "median_lifetime_ps": 10, "percent_of_heat_capacity_that_carries_half_the_heat": 0.75}, "frequency_below_which_heat_is_carried_cm-1": {"50%": 20, "90%": 47}, "percent_of_heat_by_frequency_cm-1": {"0 to 10": 5, "10 to 20": 45, "20 to 30": 28, "30 to 40": 11, "40 to 50": 2, "50 to 60": 1, "60 to 70": 2, "70 to 80": 2, "over 80": 4}, "percent_of_heat_by_branch": {"1": 28, "2": 25, "3": 29, "4": 5, "5": 2, "6": 1, "7 to 84": 11}, "modes_that_carry_the_most_heat": [{"branch": 3, "at": "q = (1/5, 0, 0)", "equivalent_wavevectors": 6, "frequency_cm-1": 17, "speed_km_per_s": 2.2, "lifetime_ps": 30, "percent_of_heat": 13.5}, {"branch": 3, "at": "q = (1/5, 1/5, 0)", "equivalent_wavevectors": 12, "frequency_cm-1": 27, "speed_km_per_s": 2.3, "lifetime_ps": 9.9, "percent_of_heat": 8.3}, {"branch": 1, "at": "q = (1/5, 0, 0)", "equivalent_wavevectors": 6, "frequency_cm-1": 11, "speed_km_per_s": 1.5, "lifetime_ps": 30, "percent_of_heat": 6.8}, {"branch": 2, "at": "q = (1/5, 0, 0)", "equivalent_wavevectors": 6, "frequency_cm-1": 12, "speed_km_per_s": 1.5, "lifetime_ps": 30, "percent_of_heat": 6.7}, {"branch": 2, "at": "q = (1/5, 1/5, 0)", "equivalent_wavevectors": 12, "frequency_cm-1": 16, "speed_km_per_s": 1.5, "lifetime_ps": 18, "percent_of_heat": 6.1}, {"branch": 1, "at": "q = (1/5, 1/5, 0)", "equivalent_wavevectors": 12, "frequency_cm-1": 10, "speed_km_per_s": 1.0, "lifetime_ps": 29, "percent_of_heat": 4.7}, {"branch": 1, "at": "q = (2/5, 1/5, 0)", "equivalent_wavevectors": 12, "frequency_cm-1": 19, "speed_km_per_s": 1.6, "lifetime_ps": 11, "percent_of_heat": 3.6}, {"branch": 2, "at": "q = (2/5, 1/5, 1/5)", "equivalent_wavevectors": 24, "frequency_cm-1": 25, "speed_km_per_s": 1.4, "lifetime_ps": 7.7, "percent_of_heat": 3.5}], "heat_capacity_weighted_anharmonic_linewidth_percent_of_frequency": 5.6, "that_linewidth_without_four_phonon_scattering_percent": 3.6, "cubic_forces_at_classical_thermal_displacements_percent_of_harmonic": 25, "four_phonon_percent_of_heat_carrying_phonons_scattering": 17, "tunnelling_percent_of_conductivity": 26}, "structure": {"cell": {"a": 9.078}, "sites": [["Cs", "4a", 0.02, 0.02, 0.02], ["Cs", "4a", 0.2736, 0.2736, 0.2736], ["Cs", "4a", 0.7779, 0.7779, 0.7779], ["Sb", "4a", 0.5046, 0.5046, 0.5046], ["O", "12b", 0.0057, 0.2062, 0.4595]], "relaxed_in": "r²SCAN+rVV10", "starting_structure": "a measured one from the Crystallography Open Database"}, "ground_state": {"method": "r²SCAN+rVV10", "program": "dft", "energy_above_hull_meV_per_atom": 0, "magnetic_order": "none"}, "notes_on_the_results": {"notes": ["The conductivity would be 17% higher without four-phonon scattering, and unchanged in the relaxation-time approximation.", "Our own correction for the longest sound waves, which phono3py's mesh samples poorly, gives 15% of the conductivity.", "The grains' walls are taken to scatter every phonon. The conductivity in grains includes 0.18 W/(m K) of tunnelling, which was calculated again with the walls' scattering added to the modes' widths.", "Tunnelling isn't calculated again for the mean values without four-phonon scattering and with one isotope of each element, but is held at 0.18 W/(m K).", "By the fitted force constants, the lowest optical mode at Γ is 40 cm⁻¹, with 81% of its kinetic energy on Cs (50% on Cs1 and 26% on Cs2) and 13% on Sb; and the lowest mode of the waves that double the cell, at M, is 22 cm⁻¹, with 73% of its kinetic energy on Cs (30% on Cs1 and 22% on Cs2) and 18% on Sb. Under 40 cm⁻¹ the fit can be off by tens of cm⁻¹, and can hide a weak instability. A mode can be low because its atoms are heavy, so these shares needn't show which atom is held most loosely.", "At 300 K its phonons are strongly damped. Heat then also shifts their frequencies, which is left out, and can change the value by a third or more.", "A separate calculation of its harmonic spectrum, by frozen waves, found no imaginary mode at its own wavevectors.", "The remaining notes are on the crystal's structure and ground state.", "Learned potentials relaxed some other structures of this formula and put them higher, and DFT didn't calculate them, so one may still be lower."]}, "run_times": {"this_property": ["Drawing of randomly displaced supercells: 2 s on 4 vCPUs (AMD EPYC).", "r²SCAN+rVV10 single point, 54 runs: from 11 s (84 atoms, 1 k-point) to 69 s (140 atoms, 4 k-points) on 16 vCPUs (AMD EPYC), summing to 21 min.", "r²SCAN DFPT permittivity and Born charges with their ground state (28 atoms, 3×3×3 k-mesh, further k-points of its own for the field's response): 22 s on 16 vCPUs (AMD EPYC).", "phono3py and FourPhonon, phonon Boltzmann transport with three-phonon scattering and randomly sampled four-phonon processes, after a fit of force constants to given forces (28 atoms, 125 three-phonon q-points): 3.5 min on 16 vCPUs (AMD EPYC).", "Together these used 6.7 vCPU-hours."]}}